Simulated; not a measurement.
{"formula": "Rb2Bi2S3F2", "space_group": "C2/m", "property": "spin–orbit splittings at the band edges", "method": {"name": "r²SCAN with spin–orbit coupling", "program": "dft", "known_error": "In our tests on 11 semiconductors with no atom heavier than tellurium, r²SCAN's split-off energies were typically 5% under the measured ones (in Carrier and Wei, arXiv:cond-mat/0403409), while its gaps are usually too narrow, and its spin splittings have had only one test against measurement (Sakano et al., arXiv:1205.3005)."}, "notes": ["The bands, and so the gap, were made self-consistent with spin–orbit coupling, with no atom moved.", "The crystal has an inversion, which with time reversal keeps every level twofold, so no band's spins are split.", "Coordinates of k are in the reciprocal axes of the conventional cell.", "The remaining notes are on the crystal's structure and ground state.", "Without spin–orbit coupling, the gap in r²SCAN+rVV10 of a compound of Pb, Bi or Po can be far wider than the real one, as it is in PbTe and Bi₂Te₃.", "With spin–orbit coupling a gap in r²SCAN+rVV10 is usually too narrow, so it needn't be nearer the real one than the gap without."], "values": {"r²SCAN_gap_without_the_coupling_eV": 1.83, "r²SCAN_gap_with_the_coupling_eV": 1.09, "valence_top_at": "zone-boundary point k = (1, 0, 0)", "conduction_bottom_at": "zone-boundary point k = (1, 0, −0.5)", "valence_spin_splitting_meV": 0, "valence_spin_splitting_coefficient_α_eV_Å": 0, "conduction_spin_splitting_meV": 0, "conduction_spin_splitting_coefficient_α_eV_Å": 0}, "structure": {"cell": {"a": 13.872, "b": 4.01, "c": 9.614, "beta": 123.61}, "sites": [["Rb", "4i", 0.0872, 0, 0.4032], ["Bi", "4i", 0.3265, 0, 0.9052], ["S", "2a", 0, 0, 0], ["S", "4i", 0.3391, 0, 0.2221], ["F", "4i", 0.3113, 0, 0.6628]], "relaxed_in": "r²SCAN+rVV10", "starting_structure": "a calculated one, made by putting other elements into a structure from the Materials Project or the Crystallography Open Database and relaxing it with the learned potential PET-OMat"}, "ground_state": {"method": "r²SCAN+rVV10", "program": "dft", "energy_above_hull_meV_per_atom": 0, "magnetic_order": "none"}, "notes_on_the_results": {"notes": ["Without the coupling, the conduction edge at the zone-boundary point k = (1, 0, −0.5) has three levels within 1.12 eV. With it, the second pair of levels there lies 1.71 eV higher than the first, and the third 2.01 eV higher. The closest fit to one threefold level has a split-off energy of 1.59 eV. That doesn't count as a value, since levels so far apart may be unrelated, and fit by chance.", "Without the coupling, the valence edge isn't a threefold level that lies clear of the other bands, so it gets no split-off energy."]}, "run_times": {"this_property": ["r²SCAN single point, 2 runs (9 atoms): 7 s (48 k-points) and 16 s (200 k-points) on 4 vCPUs (Intel Xeon).", "r²SCAN single point with band energies, 2 runs (9 atoms, 48 k-points): 9 s (bands at 10 k-points) and 23 s (bands at 89 k-points) on 4 vCPUs (Intel Xeon).", "r²SCAN+SOC single point with band energies (9 atoms, 48 k-points, with a search for the band edges over many further k-points): 4 s on 16 vCPUs (AMD EPYC).", "Together these used 4.7 vCPU-minutes."]}}